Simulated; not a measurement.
{"formula": "YSc2In3Te6", "space_group": "C2/m", "property": "band gap", "method": {"name": "HSE06, without phonons or spin–orbit coupling, but for the values that name the coupling", "program": "dft", "known_error": "In our tests HSE06 closed several narrow gaps, of up to 0.3 eV, and an optical one of 0.75 eV. A zero can also be false where the real crystal has a lower symmetry."}, "notes": ["The calculation keeps the crystal's symmetry, so it could miss a gap that needs orbitals or charges to order, or atoms to pair."], "structure": {"cell": {"a": 7.382, "b": 12.769, "c": 8.295, "beta": 107.23}, "sites": [["Y", "2a", 0, 0, 0], ["Sc", "4g", 0, 0.3327, 0], ["In", "2d", 0, 0.5, 0.5], ["In", "4h", 0, 0.162, 0.5], ["Te", "4i", 0.2748, 0, 0.788], ["Te", "8j", 0.2449, 0.1725, 0.217]], "relaxed_in": "r²SCAN+rVV10", "starting_structure": "a calculated one from the Alexandria database"}, "values": {"band_gap_eV": 0.0, "band_gap_with_spin_orbit_eV": 0.0}, "ground_state": {"method": "r²SCAN+rVV10", "program": "dft", "energy_above_hull_meV_per_atom": 25, "band_gap_eV": 0.0, "band_gap_with_spin_orbit_eV": 0.0, "magnetic_order": "none"}, "notes_on_the_results": {"notes": ["The valence and conduction bands overlap, by at least 0.12 eV.", "When HSE06 is made self-consistent with spin–orbit coupling, any gap is still under 0.05 eV."]}, "run_times": {"this_property": ["HSE06 single point with band energies (12 atoms, 45 k-points, bands at 7 k-points): 41 s on 16 vCPUs (AMD EPYC).", "HSE06+SOC single point with band energies (12 atoms, 45 k-points, bands at 3 k-points): 3.0 min on 32 vCPUs (AMD EPYC).", "Together these used 1.8 vCPU-hours."]}}